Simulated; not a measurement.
{"formula": "HfAl4C4", "space_group": "P-3m1", "property": "Seebeck coefficient against doping and temperature", "of": {"carriers": "electrons"}, "method": {"name": "Boltzmann equation at a constant relaxation time, on r²SCAN's bands with spin–orbit coupling", "program": "The DFT code and BoltzTraP2 26.3.1", "known_error": "In our tests on six undoped semimetals at 300 K, it had the wrong sign in four, and missed the measured coefficients by 9 to 177 μV/K. Our only test on a doped crystal whose bands overlap by over 0.1 eV in r²SCAN was Cu₃SbSe₄, which is really a semiconductor, and there it missed measured coefficients by up to 340 μV/K. Our checks add no k-points between the lines that a note describes, so a value can occasionally be off by several times what they show, above all where many bands cross near an edge, as in a supercell."}, "notes": ["Each mass is that of one parabolic band with as many electrons and the same conductivity or Seebeck coefficient. Those are of the electrons alone, and count the undoped crystal's own among them.", "While one sign of carrier conducts, the coefficient depends on how the relaxation time changes with energy, and not on its length. The second set of values has scattering in proportion to the density of states, which in doped crystals missed measurements by more, nearly always falling short, and sometimes had the wrong sign. Among undoped semimetals it had the measured sign in CoSi, NbP, NbAs and TaAs, but on r²SCAN's bands not in Fe₂VAl.", "Doping only moves the Fermi level in the static crystal's bands, which is crude at 10²¹ per cm³. Phonon drag and polarons are left out, and whether the crystal can be so doped or so heated isn't calculated."], "caution": "Some of these results are doubtful; see the notes after them.", "values": {"net_doping_per_cm3": [1e+18, 1e+19, 1e+20, 1e+21], "seebeck_coefficient_microvolt_per_K": {"300 K": [1, 1, 1, -7], "600 K": [0, 0, -1, -13], "900 K": [-2, -2, -3, -17]}, "seebeck_coefficient_with_scattering_by_density_of_states_microvolt_per_K": {"300 K": [-38, -38, -40, -61], "600 K": [-82, -82, -84, -63], "900 K": [-94, -94, -94, -63]}, "seebeck_coefficient_by_axis_microvolt_per_K": {"a": {"300 K": [1, 1, 1, -8], "600 K": [0, 0, -1, -14], "900 K": [-2, -2, -4, -18]}, "c": {"300 K": [-1, -2, -8, 106], "600 K": [26, 26, 28, 116], "900 K": [63, 63, 66, 130]}}, "conductivity_over_relaxation_time_1e18_per_ohm_m_s": {"300 K": [64, 64, 64, 68], "600 K": [66, 66, 66, 71], "900 K": [69, 69, 69, 74]}, "conductivity_over_relaxation_time_by_axis_1e18_per_ohm_m_s": {"a": {"300 K": [95, 95, 95, 100], "600 K": [98, 98, 98, 110], "900 K": [100, 100, 100, 110]}, "c": {"300 K": [2.4, 2.4, 2.4, 1.8], "600 K": [2.5, 2.5, 2.5, 1.4], "900 K": [2.3, 2.3, 2.3, 1.2]}}, "undoped_seebeck_coefficient_microvolt_per_K": {"300 K": 1, "600 K": 0, "900 K": -1}, "undoped_seebeck_coefficient_with_scattering_by_density_of_states_microvolt_per_K": {"300 K": -38, "600 K": -82, "900 K": -94}, "undoped_seebeck_coefficient_by_axis_microvolt_per_K": {"a": {"300 K": 1, "600 K": 0, "900 K": -2}, "c": {"300 K": -1, "600 K": 26, "900 K": 63}}, "undoped_conductivity_over_relaxation_time_1e18_per_ohm_m_s": {"300 K": 64, "600 K": 66, "900 K": 69}, "undoped_conductivity_over_relaxation_time_by_axis_1e18_per_ohm_m_s": {"a": {"300 K": 95, "600 K": 98, "900 K": 100}, "c": {"300 K": 2.4, "600 K": 2.5, "900 K": 2.3}}, "undoped_carriers_of_each_sign_per_cm3": {"300 K": 7.5e+20, "600 K": 7.9e+20, "900 K": 8.4e+20}, "fermi_level_above_the_conduction_band_bottom_eV": {"300 K": [0.34, 0.34, 0.35, 0.46], "600 K": [0.35, 0.35, 0.36, 0.48], "900 K": [0.37, 0.37, 0.38, 0.51]}, "conductivity_mass_in_electron_masses": {"300 K": [0.41, 0.41, 0.41, 0.46], "600 K": [0.42, 0.42, 0.42, 0.48], "900 K": [0.44, 0.44, 0.44, 0.49]}, "seebeck_mass_in_electron_masses": {"300 K": [0.48, 0.48, 0.47, 0.42], "600 K": [0.49, 0.49, 0.48, 0.42], "900 K": [0.49, 0.49, 0.48, 0.43]}, "highest_power_factor_over_relaxation_time_1e10_W_per_m_K2_s": {"300 K": 0.29, "600 K": 1.1, "900 K": 2.1}, "doping_at_that_power_factor_per_cm3": {"300 K": 1e+21, "600 K": 1e+21, "900 K": 1e+21}, "seebeck_coefficient_at_that_power_factor_microvolt_per_K": {"300 K": -7, "600 K": -13, "900 K": -17}, "overlap_of_these_bands_eV": 0.47}, "structure": {"cell": {"a": 3.326, "c": 21.925}, "sites": [["Hf", "2d", "1/3", "2/3", 0.0608], ["Al", "2c", 0, 0, 0.165], ["Al", "2c", 0, 0, 0.3514], ["Al", "2d", "1/3", "2/3", 0.5454], ["Al", "2d", "1/3", "2/3", 0.7321], ["C", "1a", 0, 0, 0], ["C", "1b", 0, 0, 0.5], ["C", "2c", 0, 0, 0.2531], ["C", "2d", "1/3", "2/3", 0.6328], ["C", "2d", "1/3", "2/3", 0.8768]], "relaxed_in": "r²SCAN", "starting_structure": "a calculated one from the Materials Cloud three-dimensional crystals database, as copied in the data set Massive Atomic Diversity"}, "ground_state": {"method": "r²SCAN", "program": "dft", "energy_above_hull_meV_per_atom": 12, "magnetic_order": "none"}, "notes_on_the_results": {"notes": ["The undoped crystal's own electrons and holes change the coefficient by 10 μV/K or more up to 10²⁰ per cm³ at 300 K, up to 10²¹ at 600 K and up to 10²¹ at 900 K, and the second set's often at heavier doping and lower temperature too. Those values, of which some even have their sign reversed, hang on the overlap, and on giving electrons and holes the same relaxation time. r²SCAN can close a real gap.", "The bands have an overlap of 0.47 eV, against an overlap of 0.46 eV without spin–orbit coupling. A narrow gap or an overlap can change much with the method, and these results with it.", "The sums count the calculated bands' states within 1.2 eV of the band edges, with BoltzTraP2's limit on the Fermi function's argument (fd._FD_XMAX) set to 60. For the second set, our script finds the mean squared velocity at each energy in bins of 0.005 meV, on up to eight randomly shifted k-meshes.", "BoltzTraP2 interpolated the bands from 1,840 k-points that symmetry leaves distinct, and misses further points near the edges by about 1 meV. The crystal's lattice planes lie up to 21.9 Å apart, so each k-point near a band edge was put on a line of 16 across the zone, at right angles to those planes. As a check, the sums were repeated with lines of half as many, and with a Fourier series that is smoother from one line to the next, and on a coarser mesh of the interpolated bands, each time with other random shifts. That changes the given tables of Seebeck coefficients and conductivities by 1% or less, with a coefficient's size taken as at least 86 μV/K and at most 500.", "If the real crystal has a gap, even HSE06 may leave it too narrow or closed, since the structure was relaxed without one, which can move the bonds that set it.", "The undoped values hang on the overlap, and the coefficient above all on the assumption that electrons and holes have the same relaxation time. At 300 K the two sets disagree even in its sign, so the bands alone don't settle it.", "The values without an axis are for grains of all orientations side by side. It can conduct under 5% as well along c as it does at best, so the coefficient there is of little use, and a few carriers of the other sign can set it.", "The highest power factor is sought among the dopings of 10¹⁷ to 10²¹ per cm³ that give the coefficient the carriers' own sign, and leave the Fermi level within 0.5 eV of the overlap. At 300, 600 and 900 K it is still rising at one of those limits. At 300, 600 and 900 K its coefficient is under 100 μV/K in size, so the carriers' own conduction of heat would leave a poor thermoelectric."]}, "run_times": {"this_property": ["r²SCAN+SOC single point with band energies, 9 runs (18 atoms, 294 k-points): from 35 s (bands at 27 k-points) to 8.3 min (bands at 247 k-points) on 16 vCPUs, summing to 46 min.", "BoltzTraP2, band interpolation and Boltzmann transport, 4 runs (18 atoms, 15 bands): from 22 s (928 irreducible k-points) to 3.0 min (1,840 irreducible k-points) on 4 vCPUs (AMD EPYC), summing to 8.3 min.", "Together these used 13 vCPU-hours."]}}